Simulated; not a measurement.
{"formula": "La3SnC", "space_group": "P-1", "property": "plasma frequency and Fermi velocity", "method": {"name": "r²SCAN", "program": "The DFT code and BoltzTraP2 26.3.1", "known_error": "In our tests on 28 metals, its plasma frequencies missed the measured ones by 13% in the median and were mostly too high, most of all in the magnets Fe and FeSn, at 1.7 and 2.6 times the measured."}, "notes": ["BoltzTraP2 interpolated the bands from 2972 irreducible k-points. The sums over the Fermi surface are at 300 K, without spin–orbit coupling. The plasma frequency is Drude's, unscreened. All electrons are taken to have one mean free path λ, which isn't calculated. Correlations that make electrons heavier are left out."], "structure": {"cell": {"a": 6.322, "b": 7.106, "c": 7.367, "alpha": 61.43, "beta": 85.17, "gamma": 84.68}, "sites": [["La", "2i", 0.1744, 0.1431, 0.1266], ["La", "2i", 0.2806, 0.1963, 0.5938], ["La", "2i", 0.3236, 0.6593, 0.1187], ["Sn", "2i", 0.2236, 0.6604, 0.653], ["C", "2i", 0.4565, 0.0388, 0.9034]], "relaxed_in": "r²SCAN", "starting_structure": "a calculated one from the Alexandria database"}, "values": {"plasma_frequency_eV": 2.07, "rms_fermi_velocity_1e5_m_per_s": 2.72, "resistivity_times_mean_free_path_1e-16_ohm_m2": 33.6, "lowest_plasma_frequency_eV": 1.6, "highest_plasma_frequency_eV": 2.54, "resistivity_times_mean_free_path_along_best_axis_1e-16_ohm_m2": 24.1, "resistivity_times_mean_free_path_along_worst_axis_1e-16_ohm_m2": 51.2}, "ground_state": {"method": "r²SCAN", "program": "dft", "energy_above_hull_meV_per_atom": 64, "magnetic_order": "none"}, "notes_on_the_results": {"notes": ["The plasma frequency is 2.54 eV at 10° from a, 1.96 at 16° from [011] and 1.60 at 14° from [01−1], with a root mean square of 2.07. On their own k-mesh, these sums have 0.64 states per eV and atom at the Fermi level.", "The resistivity times λ is 24.1 × 10⁻¹⁶ Ω m² at 9° from a, 35.2 at 20° from c and 51.2 at 20° from the normal to the ac plane, with a harmonic mean of 33.6.", "The remaining notes are on the crystal's structure and ground state.", "The crystal lies 64 meV per atom above another structure of this formula, one from the Materials Project in space group Pm-3m."]}, "run_times": {"this_property": ["r²SCAN single point with band energies, 8 runs (10 atoms, 180 k-points): from 10 s (bands at 148 k-points) to 58 s (bands at 1,486 k-points) on 16 vCPUs, summing to 4.0 min.", "BoltzTraP2, band interpolation and Boltzmann transport, 4 runs (10 atoms, 7 bands): from 2 s (148 irreducible k-points) to 39 s (2,972 irreducible k-points) on 4 vCPUs (AMD EPYC), summing to 50 s.", "Together these used 68 vCPU-minutes."]}}